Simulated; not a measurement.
{"formula": "Fr2NaUCl6", "space_group": "Fm-3m", "property": "magnetic ordering temperature, exchange couplings and magnons", "method": {"name": "r²SCAN+U (U = 1 eV on uranium) fit to collinear orders' energies, with a classical Monte Carlo", "program": "The DFT code and UppASD 6.0.2", "known_error": "Our tests had too few crystals with such spins to give its error."}, "notes": ["These values belong to the calculated collinear order, which may well not be the real one, and another order would have others.", "The couplings are from the energies of collinear orders, with the relaxed crystal held. 8 runs were made, in cells of up to 40 atoms. The k-meshes have 9 to 18 points.", "The remaining notes are on the crystal's structure and ground state.", "Nearly all the compounds of Fr from which the hull is built are copies of like elements' compounds, so a missing competing phase is likelier than usual.", "The ground state's moments on uranium are the spins alone, without the orbital moments that spin–orbit coupling brings. The real moments on uranium, and their order, may be quite different, or they may vanish.", "In our tests on UO₂, CeO₂ and CeF₃, the gap in r²SCAN+U was about 1 to 3 eV too narrow (against the measured gaps in Chen and Kaltsoyannis, J. Phys. Chem. C 126, 11426, 2022; Lukens et al., Chemical Science, 2023; and Itoh et al., Journal of Luminescence, 2009).", "With spin–orbit coupling a gap in r²SCAN+U is usually too narrow, so it needn't be nearer the real one than the gap without.", "r²SCAN+U can choose the wrong magnetic order, or give one to a crystal that really has none."], "caution": "Some of these results are doubtful; see the notes after them.", "structure": {"cell": {"a": 11.029}, "sites": [["Fr", "8c", 0.25, 0.25, 0.25], ["Na", "4a", 0, 0, 0], ["U", "4b", 0.5, 0.5, 0.5], ["Cl", "24e", 0.2502, 0, 0]], "relaxed_in": "r²SCAN+U (U = 1 eV on uranium)", "starting_structure": "a guess, made by putting other elements into another crystal's structure, with its cell estimated from like compounds, by learned potentials and a fit to DFT's volumes"}, "values": {"curie_temperature_K": null}, "ground_state": {"method": "r²SCAN+U", "program": "dft", "energy_above_hull_meV_per_atom": 0, "magnetic_order": "ferromagnetic", "kind_of_order_is_decided_in_this_method": false}, "notes_on_the_results": {"notes": ["Because of the f moments of U, none of the figures below is given as a value.", "They are fitted to E = −Σ J e·e over pairs of unit vectors, so a positive J favours parallel spins. There is 1 coupling, out to 7.8 Å, which takes in those of longer bonds. The fit misses the energies by 0.00 meV per spin, where those energies span 0.04 meV per spin. The spins are U 3.0 μB, by the orders' net moments. Spin–orbit coupling is left out, and the functional describes the f moments of U badly, so what follows may be far from the truth.", "No coupling reaches 0.01 meV, so its spins are as good as free, and there are no values.", "The remaining notes are on the crystal's structure and ground state.", "The magnetic order is undecided, since the lowest states are too close to rank with confidence. The spins lie 7.8 Å or more apart and hardly couple, so they would be paramagnetic at all but the lowest temperatures."]}, "run_times": {"this_property": ["r²SCAN+U single point, 4 runs (20 atoms, spin-polarised): from 47 s (16 k-points) to 1.8 min (18 k-points) on 4 vCPUs (Intel Xeon), summing to 4.4 min.", "r²SCAN+U single point, 4 runs (40 atoms, 9 k-points, spin-polarised): 36 to 86 s each on 16 vCPUs (Intel Xeon), summing to 4.1 min.", "Together these used 83 vCPU-minutes."]}}